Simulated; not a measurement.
{"formula": "Rb2Li14Pb3O14", "space_group": "Immm", "property": "point defect", "of": {"defect": "Rb on Li's site", "site": ["Li", "16o", 0.2273, 0.344, 0.1345]}, "method": {"name": "HSE06 supercell at one k-point, with the atoms held where r²SCAN left them after a search in PBEsol, and corrected for its size", "program": "VASP 6.6.1, with our DFT code for the band gap and the permittivities, and pydefect 0.10.1 for the correction", "known_error": "This sort of defect wasn't checked systematically, but donors' levels deeper than 0.1 eV were 0.3 eV from measured ones on average, and anion vacancies' 0.5 eV; it binds localised holes less deeply than our study in r²SCAN, by up to 2 eV in the widest gaps."}, "notes": ["An electron that might trap itself beside it wasn't sought. This Rb has no valence electron left to give once the defect's charge is 0, so at +2 the further holes are on the host's atoms. Only the nearest neighbours are listed, so longer bonds may be left out.", "The remaining notes are on the crystal's structure and ground state.", "The gap in r²SCAN is typically 20 to 30% too narrow, by our tests."], "caution": "Some of these results are doubtful; see the notes after them.", "structure": {"cell": {"a": 7.27, "b": 7.958, "c": 12.837}, "sites": [["Rb", "4e", 0.2671, 0, 0], ["Li", "4g", 0, 0.3421, 0], ["Li", "8l", 0, 0.3547, 0.2688], ["Li", "16o", 0.2273, 0.344, 0.1345], ["Pb", "2c", 0.5, 0.5, 0], ["Pb", "4i", 0, 0, 0.228], ["O", "4f", 0.2048, 0.5, 0], ["O", "8l", 0, 0.187, 0.3728], ["O", "8l", 0, 0.2184, 0.1289], ["O", "8m", 0.2915, 0, 0.2497]], "relaxed_in": "r²SCAN", "starting_structure": "a calculated one from the Materials Project"}, "values": {"host_band_gap_eV": 3.42, "stable_charges": [2, 0], "transition_levels": [{"charges": "+2/0", "above_valence_band_eV": 1.15, "below_conduction_band_eV": 2.28}]}, "ground_state": {"method": "r²SCAN", "program": "our DFT code", "energy_above_hull_meV_per_atom": 0, "magnetic_order": "none"}, "notes_on_the_results": {"notes": ["Charges from +4 to −2 were calculated, in a supercell of 132 atoms whose images lie 10.8 Å apart. There, at one mean-value k-point, away from Γ, VASP relaxed 26 defect structures with PBEsol, and then, with r²SCAN, the best at each charge that the defect held. A relaxation stops, often at its first step in the second functional, once it is predicted to gain under 4 meV more in the first or 8 meV in the second, and that gain is counted. One that runs out of steps may have up to 50 meV left. The size correction (after Kumagai and Oba) uses a static permittivity of 8.5 to 14.4 by axis. Of three sites it is on the one that is lowest at a charge of 0, by 0.31 and 0.39 eV in PBEsol. Its other charges were started only there, and on another site its levels may differ.", "VASP then ran HSE06 on six of the defect's structures and on the perfect cell, with the atoms held. Those are the states that were stable in r²SCAN or might become so, and the hybrid hasn't tested any other charge. The valence-band top is the perfect cell's highest level, moved by r²SCAN's step from its k-point to the true top, and the gap of 3.4 eV is HSE06's by our DFT code. These values leave out spin–orbit coupling, which widens the ground state's gap by 0.02 eV.", "As the Fermi level rises through the gap, the defect's charge goes from +2 to 0. (+2/0) lies 1.15 eV above the valence-band top and 2.28 eV below the conduction-band bottom. It takes more than one electron at once (negative U), and there the charge +1 lies 0.53 eV higher. No negative state was found to be stable in the gap (though the crossing (0/−1) lies only 0.16 eV inside the conduction band).", "Counting from the valence-band top, the study from r²SCAN's energies, in the same gap, has (+2/+1) at 0.96 eV; (+1/0) at 1.08 eV. That study's energy at a charge of +1 isn't plain r²SCAN's, whose self-interaction tends to spread a carrier. The trapped hole's energy is taken from its orbital, as calculated in the same structure without that carrier.", "At a charge of 0, it has 4 O at 2.50 to 2.77 Å, 3 Li at 2.53 to 2.87 Å and 1 Rb at 2.89 Å, where Li had 4 O at 1.93 to 2.13 Å and 2 Li at 2.39 to 2.82 Å (of which 1 O is now 3.39 Å away), and lies 1.4 Å off the site, and one Rb atom has moved 1.1 Å away from the defect's site. At a charge of +2, it has 5 O at 2.60 to 3.02 Å and 4 Li at 2.85 to 3.13 Å, where Li had 4 O at 1.93 to 2.13 Å and 3 Li at 2.39 to 2.48 Å, and lies 1.0 Å off the site, and one O atom has moved 1.7 Å away from the defect's site, and two O have formed a bond of 1.52 Å.", "With self-interaction taken out, the study in r²SCAN traps a hole 1.08 eV from the valence-band top, at a charge of +1. Methods can differ by half an eV or more on such a carrier, even on one structure.", "In the study in r²SCAN, but for the move of the valence-band top to HSE06's, the last hole at a charge of +2 is bound hardly more deeply, if at all, than one that traps itself in the perfect crystal, which gains 0.61 eV with its self-interaction avoided. So it may belong or pass to the host, and that charge may not be stable. In such a compound of Pb, HSE06's gap may be too wide as well as too narrow, and the levels' depths err with it."]}, "run_times": {"this_property": ["Our DFT code, r²SCAN single point (33 atoms, 32 k-points): 19 s on 4 vCPUs (AMD EPYC).", "Our DFT code, HSE06 single point with band energies (33 atoms, 32 k-points, bands at 2 k-points): 2.3 min on 16 vCPUs (AMD EPYC).", "Our DFT code, r²SCAN single point with band energies (33 atoms, 4×4×4 k-mesh, bands at 4 k-points): 7 s on 16 vCPUs (AMD EPYC).", "Our DFT code, r²SCAN DFPT Γ-point phonons, permittivity and Born charges with their ground state (33 atoms, 48 k-points, further k-points of its own for the field's response): 89 s on 16 vCPUs (AMD EPYC).", "pydefect, finite-size charge corrections, 43 runs: 2 to 12 s each on 4 vCPUs (AMD EPYC), summing to 2.5 min.", "Its runs, timed or not, include those on the perfect crystal, and the semilocal search for the defect's structures."]}}